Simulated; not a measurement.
{"formula": "C7H7NO5U", "space_group": "P-1", "property": "surface energy and band edges", "of": {"face": "(0 1 -1)", "termination": "H (out of CH), with H at 0.54 Å, C at 0.77 Å, half a plane of C at 1.08 Å, H at 1.26 Å, C at 1.48 Å, O at 1.73 Å, C (out of CH) at 2.10 Å and HN at 2.43 Å beneath it as cut"}, "method": {"name": "r²SCAN+rVV10 on a slab, with HSE06 for the band edges that are marked so", "program": "dft", "known_error": "In our tests on ten faces, ionisation energies were on average 0.4 eV off in HSE06 and 0.8 in r²SCAN, and up to 1.1 and 1.7 too low (MgO), and seven faces' affinities 0.3 and 0.4 eV off on average, and up to 0.9 and 1.2; the surface energy is untested."}, "notes": ["Layers, chains or molecules can stay where the learned potential left them, with forces under the limit, so the outer atoms' moves are unsure.", "The cut isn't flat, but goes round some atoms.", "The cut breaks no bond between nearest neighbours.", "The slab is bare and stoichiometric. A learned potential (PET-OMat) chose its cut and starting positions, from which r²SCAN+rVV10 relaxed it, with its middle held. A reconstruction may have been missed.", "The remaining notes are on the crystal's structure and ground state.", "The gap in r²SCAN+rVV10 is typically 20 to 30% too narrow, by our tests.", "With spin–orbit coupling a gap in r²SCAN+rVV10 is usually too narrow, so it needn't be nearer the real one than the gap without."], "values": {"surface_energy_J_per_m2": 0.16, "ionisation_energy_eV": 6.22, "electron_affinity_eV": 3.91, "ionisation_energy_hse06_eV": 6.77, "electron_affinity_hse06_eV": 2.93, "gap_at_face_eV": 2.31, "tensile_surface_stress_averaged_over_directions_N_per_m": 0.1, "outer_atoms_move_out_from_slab_middle_A": {"H": 0.14}}, "structure": {"cell": {"a": 6.4, "b": 8.098, "c": 8.912, "alpha": 90.05, "beta": 96.66, "gamma": 110.37}, "sites": [["N", "2i", 0.0812, 0.4836, 0.2468], ["H", "2i", 0.0506, 0.289, 0.9159], ["H", "2i", 0.092, 0.0725, 0.2552], ["H", "2i", 0.208, 0.0838, 0.5256], ["H", "2i", 0.2851, 0.9898, 0.8982], ["H", "2i", 0.3117, 0.3789, 0.348], ["H", "2i", 0.3345, 0.4311, 0.9579], ["H", "2i", 0.4111, 0.7377, 0.9612], ["U", "2i", 0.3172, 0.7866, 0.3849], ["C", "2i", 0.0258, 0.1763, 0.2284], ["C", "2i", 0.1169, 0.5484, 0.8389], ["C", "2i", 0.1505, 0.3478, 0.2794], ["C", "2i", 0.1809, 0.8573, 0.8576], ["C", "2i", 0.188, 0.3937, 0.873], ["C", "2i", 0.2388, 0.3181, 0.7316], ["C", "2i", 0.2528, 0.7175, 0.8921], ["O", "2i", 0.0817, 0.2538, 0.6252], ["O", "2i", 0.3053, 0.9034, 0.216], ["O", "2i", 0.3173, 0.0252, 0.5292], ["O", "2i", 0.3217, 0.6555, 0.5449], ["O", "2i", 0.4358, 0.3212, 0.7294]], "relaxed_in": "r²SCAN+rVV10", "starting_structure": "a measured one from the Crystallography Open Database", "slab": {"atoms": 126, "thickness_A": 17.7, "surface_cell": {"a": 6.4, "b": 11.68, "gamma": 102.6}}}, "ground_state": {"method": "r²SCAN+rVV10", "program": "dft", "energy_above_hull_meV_per_atom": 173, "magnetic_order": "none"}, "notes_on_the_results": {"notes": ["The band edges in HSE06 rest on its gap for the crystal, of 3.84 eV. Spin–orbit coupling, which is left out, may narrow this gap, as it does those of UO₃'s forms by 0.4 to 1.0 eV (Wei et al., 2025). Without it, HSE06's gaps for four of those are 0.3 to 1.3 eV wider than the measured ones. A uranyl group also absorbs light from about 2.5 eV (Skrodzki et al., 2018, Sci. Rep. 8, 11629), by an excitation within the group, which a band gap leaves out.", "The values leave out spin–orbit coupling, which takes the crystal's gap from 2.31 to 2.00 eV, and can move both band edges."]}, "run_times": {"this_property": ["The learned potential PET-OMat, first guess at the structure, which DFT may not use (42 atoms): 18 s on 4 vCPUs (AMD EPYC).", "The learned potential PET-OMat, screening and relaxations of candidate slabs, 4 runs: from 4.1 min (at most 128 atoms, 1 face) to 23 min (at most 128 atoms, 13 faces) on 16 vCPUs (AMD EPYC), summing to 41 min.", "r²SCAN+rVV10 relaxation in a fixed cell, 6 runs (cell with vacuum): from 50 s (84 atoms, 6 k-points, 11 steps) to 2.7 min (210 atoms, 3 k-points, 12 steps) on 16 vCPUs (AMD EPYC), summing to 11 min.", "r²SCAN+rVV10 single point, 12 runs: from 13 s (42 atoms, 36 k-points) to 2.1 min (210 atoms, 8 k-points, cell with vacuum) on 16 vCPUs (AMD EPYC), summing to 6.9 min.", "r²SCAN+rVV10 single point with band energies, 5 runs: from 10 s (42 atoms, 24 k-points, bands at 1 k-point) to 3.1 min (210 atoms, 8 k-points, bands at 17 k-points, cell with vacuum) on 16 vCPUs (AMD EPYC), summing to 5.7 min.", "HSE06 single point (42 atoms, 24 k-points): 1.7 min on 32 vCPUs (AMD EPYC).", "HSE06 single point, 3 runs (cell with vacuum): from 17 min to 47 min (both of those: 84 atoms, 4 k-points) on 16 vCPUs (AMD EPYC), summing to 89 min.", "Together these used 42 vCPU-hours.", "These runs were for 3 cuts of its faces together."]}}